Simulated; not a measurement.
{"formula": "Sr2Cu6As3", "space_group": "P-62m", "property": "Bader charges", "method": {"name": "r²SCAN, with Bader's analysis of the density", "program": "our DFT code", "known_error": "In our tests on over 100 crystals, our DFT code's and VASP's mean charges of an element differed by 0.01 e in the median, and by about 0.3 e at most, in perchlorates, where our DFT code's match a calculation with all the electrons."}, "notes": ["Sites are numbered by element in the order of the structure's list, and are given only where an element's atoms differ by 0.05 e or more.", "A Bader charge is not an oxidation state: in a salt it's usually smaller, and in an alloy it also counts how the atoms share the space.", "Our own script averages the atoms' charges, and gives any maximum of the density on a bond between two like atoms of a non-metal or metalloid to those atoms.", "Electrons between the atoms, as in an electride, count as an atom's unless the density has a maximum there."], "structure": {"cell": {"a": 7.666, "c": 4.159}, "sites": [["Sr", "2c", "1/3", "2/3", 0], ["Cu", "3f", 0.1894, 0, 0], ["Cu", "3g", 0.7955, 0, 0.5], ["As", "3g", 0.3588, 0, 0.5]], "relaxed_in": "r²SCAN", "starting_structure": "a calculated one from the Alexandria database"}, "values": {"mean_charges_e": {"Sr": 1.44, "Cu": 0.04, "As": -1.05}, "charges_of_unlike_sites_e": {"Cu1": -0.02, "Cu2": 0.1}, "mean_basin_volumes_Å3": {"Sr": 19.5, "Cu": 14.9, "As": 27.8}}, "ground_state": {"method": "r²SCAN", "program": "our DFT code", "energy_above_hull_meV_per_atom": 74, "magnetic_order": "none"}, "run_times": {"this_property": ["Our DFT code, r²SCAN single point with Bader charges (11 atoms, 588 k-points): 69 s on 4 vCPUs (Intel Xeon)."]}}